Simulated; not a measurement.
{"subject": "Diffusion of Ta along the Σ9 (114)[1-10] symmetric tilt boundary of Rh (fcc)", "series": ["Solutes and the host's own atoms diffusing along the Σ9 (114)[1-10] symmetric tilt boundary of Rh (fcc), in which the moving element changes", "Diffusion of Ta along grain boundaries of Rh (fcc), in which the boundary changes", "Diffusion of Ta along the Σ9 (114)[1-10] symmetric tilt boundary of metals, in which the host changes"], "method": "Plane-wave PAW r²SCAN, at a cutoff of 450 eV, with no spin–orbit coupling, zero-point energy, tunnelling or entropy. The periodic cell has 216 sites and one defect, 10.7 Å from its images. Its size is fixed, as are the atoms at its second boundary, 12.3 Å away. The perfect crystal's cell has 108 sites, and meshes that are about as dense. A learned potential proposed the defect's forms and the hops between them, some of several atoms at once, within about 4.5 Å of the boundary. An optimiser of ours then relaxed on r²SCAN's forces the forms that might be lowest, and the forms and saddles of the lowest routes, aiming at 0.03 eV/Å, on 4 k-points and with a Gaussian smearing of 0.25 eV. Those runs had no spin. It passed by those of the host's hops that the potential, corrected by the case's DFT results, put about 0.3 eV or more under their route's top. Hops in which atoms pass from site to site in a ring round the cell were left out. Each relaxed hop was traced from end to end, in steps that move no atom by more than about 1 Å, so a short one may have no points but its ends and its top. No frequencies were calculated. Each energy is a single point on 20 k-points, with a search for lower electronic states, extrapolated from a smearing of 0.15 eV. There the program solves a few k-points and interpolates to the rest, and the search's trials take a coarser mesh. The other methods are such single points on r²SCAN's deciding structures, on 20 k-points, scaled to their own volume of Rh: PBEsol (360 eV, lengths × 0.9943) and RPBE (360 eV, lengths × 1.0142). Lengths, charges and moments are r²SCAN's. A route is a chain of hops that carries Ta on without end, at least partly along the named direction, and its migration barrier is its highest point over that defect's lowest form. A guest and its vacancy or extra atom travel together, within about half the cell's width, so routes on which they part are left out. Each activation energy counts from the lowest state in its own cell, so where the boundary binds the mover it can have a higher one than the crystal and still carry more. An activation energy adds the cost of forming that defect from the lowest state of Ta in the same cell, with the host's atoms taken from or given to the perfect crystal.", "known_errors": "In random cases without a gap, a second search, twice as hard and on another potential, changed the easiest direction's value by 0.03 eV on average (2% of the mean value), and by over 0.1 eV in 4 of 32, and the other direction's by 0.02 eV on average (1% of the mean value), and by over 0.1 eV in 3 of 32. In tests, mostly of metals' grain boundaries, a new search in a cell of about twice the area changed the easiest direction's value by 0.15 eV on average (8% of the mean value), and by over 0.1 eV in 7 of 12, and the other direction's by 0.13 eV on average (6% of the mean value), and by over 0.1 eV in 3 of 11. One ordered boundary or interface at 0 K isn't a real one, which is more disordered and has many routes.", "lab_check": "This sort missed its lab check, of activation energies in metals. Differences between guests in one metal were off by 0.41 eV, or 148% of their measured size. Differences between metals' self-diffusion were off by 0.50 eV, or 54% of their measured size. Most guests' measurements are of the triple product, which includes segregation, and were compared with the route's top over the guest in the perfect crystal. The median of three of our higher-energy boundaries stood for a polycrystal. Each was taken in its easiest direction, though a real polycrystal needs the harder ones too.", "clean_boundary": {"method": "r²SCAN", "crystal": "fcc", "sigma": 9, "disorientation_deg": 38.94, "energy_J_m2": 1.258, "excess_volume_A": 0.16, "work_of_separation_J_m2": 4.35, "roomiest_hole_radius_A": 2.01, "roomiest_hole_radius_in_the_bulk_A": 1.9, "repeat_in_coincidence_cells": 1, "found_by": "A search of 1,774 trials on interatomic potentials, ranked by the learned PET-MAD, varied the grains' slide, the boundary's number of atoms and its repeat, at the crystal's composition. r²SCAN relaxed the lowest candidates, and this is the lowest of those that ended soundly, or the simplest that ties with it. Another form lies within 3% of its energy."}, "in_the_perfect_crystal": [{"defect": "Ta on a site", "searched": {"PET-MAD": {"starts": 5, "forms": 1}, "r²SCAN": {"forms": 1}}, "forms": [{"form": "A", "Ta": {"neighbours_A": {"Rh": [2.69, 2.69, 2.69, 2.69, 2.69, 2.69, 2.69, 2.69, 2.69, 2.69, 2.69, 2.69]}, "next_atom_beyond_those_A": 3.8, "Voronoi_volume_A3": 13.7, "from_the_nearest_Rh_site_A": 0.0, "Bader_charge_e": 1.62}, "over_the_lowest_form_eV": {"r²SCAN": 0.0}}], "lowest_form_over_the_lowest_state_of_Ta_here_eV": {"r²SCAN": 0.0, "PBEsol": 0.0, "RPBE": 0.0}}, {"defect": "Ta in place of Rh, with one Rh vacancy", "searched": {"PET-MAD": {"starts": 20, "forms": 7, "paths": 21}, "r²SCAN": {"forms": 5, "paths": 2, "further_tops_looked_at": 3}}, "forms": [{"form": "A", "Ta": {"neighbours_A": {"Rh": [2.67, 2.67, 2.67, 2.67, 2.69, 2.69, 2.7, 2.7, 2.7, 2.71, 2.71, 2.74]}, "next_atom_beyond_those_A": 3.77, "Voronoi_volume_A3": 13.8, "from_the_nearest_Rh_site_A": 0.05, "Bader_charge_e": 1.63}, "emptiest_Rh_site_before_it_was_emptied": {"neighbours_A": {"Rh": [2.69, 2.69, 2.69, 2.69, 2.69, 2.69, 2.69, 2.69, 2.69, 2.69, 2.69, 2.69]}, "next_atom_beyond_those_A": 3.8, "Voronoi_volume_A3": 13.7}, "nearest_atom_to_that_site_now_A": 2.63, "Ta_to_that_A": 5.33, "over_the_lowest_form_eV": {"r²SCAN": 0.0}}, {"form": "B", "Ta": {"neighbours_A": {"Rh": [2.69, 2.69, 2.69, 2.69, 2.69, 2.69, 2.69, 2.69, 2.69, 2.69, 2.69, 2.69]}, "next_atom_beyond_those_A": 3.8, "Voronoi_volume_A3": 13.8, "from_the_nearest_Rh_site_A": 0.0, "Bader_charge_e": 1.63}, "emptiest_Rh_site_before_it_was_emptied": {"neighbours_A": {"Rh": [2.69, 2.69, 2.69, 2.69, 2.69, 2.69, 2.69, 2.69, 2.69, 2.69, 2.69, 2.69]}, "next_atom_beyond_those_A": 3.8, "Voronoi_volume_A3": 13.7}, "nearest_atom_to_that_site_now_A": 2.62, "Ta_to_that_A": 7.11, "over_the_lowest_form_eV": {"r²SCAN": 0.07}}, {"form": "C", "Ta": {"neighbours_A": {"Rh": [2.63, 2.63, 2.63, 2.63, 2.69, 2.69, 2.72, 2.72, 2.72, 2.72, 2.74]}, "next_atom_beyond_those_A": 3.7, "Voronoi_volume_A3": 14.8, "from_the_nearest_Rh_site_A": 0.08, "Bader_charge_e": 1.62}, "emptiest_Rh_site_before_it_was_emptied": {"neighbours_A": {"Rh": [2.69, 2.69, 2.69, 2.69, 2.69, 2.69, 2.69, 2.69, 2.69, 2.69, 2.69, 2.69]}, "next_atom_beyond_those_A": 3.8, "Voronoi_volume_A3": 13.7}, "nearest_atom_to_that_site_now_A": 2.6, "Ta_to_that_A": 2.6, "over_the_lowest_form_eV": {"r²SCAN": 0.15}}, {"form": "D", "Ta": {"neighbours_A": {"Rh": [2.68, 2.68, 2.68, 2.68, 2.69, 2.69, 2.69, 2.69, 2.69, 2.69, 2.71, 2.71]}, "next_atom_beyond_those_A": 3.79, "Voronoi_volume_A3": 13.8, "from_the_nearest_Rh_site_A": 0.0, "Bader_charge_e": 1.62}, "emptiest_Rh_site_before_it_was_emptied": {"neighbours_A": {"Rh": [2.69, 2.69, 2.69, 2.69, 2.69, 2.69, 2.69, 2.69, 2.69, 2.69, 2.69, 2.69]}, "next_atom_beyond_those_A": 3.8, "Voronoi_volume_A3": 13.7}, "nearest_atom_to_that_site_now_A": 2.64, "Ta_to_that_A": 4.65, "over_the_lowest_form_eV": {"r²SCAN": 0.18}}], "lowest_form_over_the_lowest_state_of_Ta_here_eV": {"r²SCAN": 1.7, "PBEsol": 1.94, "RPBE": 1.59}, "main_hops": [{"hop": 1, "between_forms": ["C", "C"], "atoms_that_move_A": [["Ta", 2.52]], "Ta_at_the_top": {"neighbours_A": {"Rh": [2.45, 2.45, 2.45, 2.45, 2.92, 2.92, 2.92, 2.92]}, "next_atom_beyond_those_A": 3.52, "Voronoi_volume_A3": 17.2, "Bader_charge_e": 1.61}, "top_over_its_two_ends_eV": {"r²SCAN": [1.72, 1.72]}, "top_over_the_lowest_form_eV": {"r²SCAN": 1.88}}, {"hop": 2, "between_forms": ["C", "D"], "atoms_that_move_A": [["Rh", 2.62]], "Rh_at_the_top": {"neighbours_A": {"Rh": [2.46, 2.47, 2.47, 2.47, 2.88, 2.89, 2.9, 2.93]}, "next_atom_beyond_those_A": 3.48, "Voronoi_volume_A3": 17.2, "Bader_charge_e": 0.06}, "top_over_its_two_ends_eV": {"r²SCAN": [1.86, 1.83]}, "top_over_the_lowest_form_eV": {"r²SCAN": 2.01}}], "lowest_route_in_any_direction": {"hops_in_a_repeat": 7, "repeat_A": 2.69, "highest_hop": 2, "migration_barrier_eV": {"r²SCAN": 2.01, "PBEsol": 2.12, "RPBE": 1.86}}}, {"defect": "Ta as an interstitial, or on a site beside an interstitial Rh atom", "not_calculated": "The learned potential put this defect's forms, and any routes that it found, over 1 eV above another's."}], "at_the_boundary": [{"defect": "Ta on a site", "searched": {"PET-MAD": {"starts": 26, "forms": 10}, "r²SCAN": {"forms": 1}}, "forms": [{"form": "A", "Ta": {"height_A": 2.2, "neighbours_A": {"Rh": [2.63, 2.63, 2.75, 2.77, 2.81, 2.81, 2.83, 2.83, 2.85, 2.85, 2.86, 2.86, 2.96]}, "next_atom_beyond_those_A": 3.86, "Voronoi_volume_A3": 15.1, "from_the_nearest_Rh_site_A": 0.03, "Bader_charge_e": 1.62}, "over_the_lowest_form_eV": {"r²SCAN": 0.0}}], "lowest_form_over_the_lowest_state_of_Ta_here_eV": {"r²SCAN": 0.0, "PBEsol": 0.0, "RPBE": 0.0}}, {"defect": "Ta in place of Rh, with one Rh vacancy", "searched": {"PET-MAD": {"starts": 242, "forms": 230, "paths": 542}, "r²SCAN": {"forms": 27, "paths": 16, "further_tops_looked_at": 9}}, "forms": [{"form": "A", "Ta": {"height_A": 1.05, "neighbours_A": {"Rh": [2.61, 2.61, 2.62, 2.67, 2.67, 2.69, 2.69, 2.81, 2.83, 2.83, 2.84, 2.85]}, "next_atom_beyond_those_A": 3.69, "Voronoi_volume_A3": 14.3, "from_the_nearest_Rh_site_A": 0.06, "Bader_charge_e": 1.63}, "emptiest_Rh_site_before_it_was_emptied": {"height_A": 3.2, "neighbours_A": {"Rh": [2.57, 2.62, 2.62, 2.62, 2.63, 2.63, 2.64, 2.64, 2.69, 2.69, 2.69]}, "next_atom_beyond_those_A": 3.63, "Voronoi_volume_A3": 13.6}, "nearest_atom_to_that_site_now_A": 2.43, "Ta_to_that_A": 5.14, "over_the_lowest_form_eV": {"r²SCAN": 0.0}}, {"form": "B", "Ta": {"height_A": 2.19, "neighbours_A": {"Rh": [2.63, 2.64, 2.76, 2.8, 2.81, 2.82, 2.83, 2.83, 2.84, 2.84, 2.85, 2.86, 2.94]}, "next_atom_beyond_those_A": 3.84, "Voronoi_volume_A3": 15.1, "from_the_nearest_Rh_site_A": 0.04, "Bader_charge_e": 1.63}, "emptiest_Rh_site_before_it_was_emptied": {"height_A": 0.66, "neighbours_A": {"Rh": [2.57, 2.58, 2.58, 2.6, 2.63, 2.63, 2.69, 2.69, 2.71, 2.71, 3.01]}, "next_atom_beyond_those_A": 3.61, "Voronoi_volume_A3": 13.9}, "nearest_atom_to_that_site_now_A": 2.48, "Ta_to_that_A": 5.25, "over_the_lowest_form_eV": {"r²SCAN": 0.0}}, {"form": "C", "Ta": {"height_A": 2.18, "neighbours_A": {"Rh": [2.63, 2.63, 2.75, 2.81, 2.82, 2.82, 2.83, 2.83, 2.84, 2.84, 2.86, 2.87, 2.92]}, "next_atom_beyond_those_A": 3.86, "Voronoi_volume_A3": 15.1, "from_the_nearest_Rh_site_A": 0.04, "Bader_charge_e": 1.62}, "emptiest_Rh_site_before_it_was_emptied": {"height_A": 3.2, "neighbours_A": {"Rh": [2.57, 2.62, 2.62, 2.62, 2.63, 2.63, 2.64, 2.64, 2.69, 2.69, 2.69]}, "next_atom_beyond_those_A": 3.63, "Voronoi_volume_A3": 13.6}, "nearest_atom_to_that_site_now_A": 2.41, "Ta_to_that_A": 4.78, "over_the_lowest_form_eV": {"r²SCAN": 0.1}}, {"form": "D", "Ta": {"height_A": 0.61, "neighbours_A": {"Rh": [2.57, 2.57, 2.62, 2.63, 2.64, 2.64, 2.71, 2.71, 2.74, 2.74, 2.9]}, "next_atom_beyond_those_A": 3.63, "Voronoi_volume_A3": 14.2, "from_the_nearest_Rh_site_A": 0.05, "Bader_charge_e": 1.62}, "emptiest_Rh_site_before_it_was_emptied": {"height_A": 0.66, "neighbours_A": {"Rh": [2.57, 2.58, 2.58, 2.6, 2.63, 2.63, 2.69, 2.69, 2.71, 2.71, 3.01]}, "next_atom_beyond_those_A": 3.61, "Voronoi_volume_A3": 13.9}, "nearest_atom_to_that_site_now_A": 2.49, "Ta_to_that_A": 5.37, "over_the_lowest_form_eV": {"r²SCAN": 0.25}}, {"form": "E", "Ta": {"height_A": 0.62, "neighbours_A": {"Rh": [2.51, 2.58, 2.59, 2.61, 2.62, 2.66, 2.66, 2.72, 2.73, 2.94]}, "next_atom_beyond_those_A": 3.62, "Voronoi_volume_A3": 14.9, "from_the_nearest_Rh_site_A": 0.06, "Bader_charge_e": 1.6}, "emptiest_Rh_site_before_it_was_emptied": {"height_A": 0.66, "neighbours_A": {"Rh": [2.57, 2.58, 2.58, 2.6, 2.63, 2.63, 2.69, 2.69, 2.71, 2.71, 3.01]}, "next_atom_beyond_those_A": 3.61, "Voronoi_volume_A3": 13.9}, "nearest_atom_to_that_site_now_A": 2.47, "Ta_to_that_A": 2.64, "over_the_lowest_form_eV": {"r²SCAN": 0.47}}, {"form": "F", "Ta": {"height_A": 0.62, "neighbours_A": {"Rh": [2.57, 2.58, 2.62, 2.63, 2.64, 2.64, 2.7, 2.7, 2.71, 2.72, 2.91]}, "next_atom_beyond_those_A": 3.64, "Voronoi_volume_A3": 14.1, "from_the_nearest_Rh_site_A": 0.04, "Bader_charge_e": 1.6}, "emptiest_Rh_site_before_it_was_emptied": {"height_A": 2.24, "neighbours_A": {"Rh": [2.57, 2.6, 2.62, 2.64, 2.64, 2.67, 2.67, 2.67, 2.67, 2.69, 2.69]}, "next_atom_beyond_those_A": 3.67, "Voronoi_volume_A3": 13.7}, "nearest_atom_to_that_site_now_A": 2.43, "Ta_to_that_A": 5.98, "over_the_lowest_form_eV": {"r²SCAN": 0.5}}, {"form": "G", "Ta": {"height_A": 0.71, "neighbours_A": {"Rh": [2.5, 2.58, 2.58, 2.63, 2.63, 2.7, 2.7, 2.72, 2.73, 2.99]}, "next_atom_beyond_those_A": 3.67, "Voronoi_volume_A3": 15.3, "from_the_nearest_Rh_site_A": 0.09, "Bader_charge_e": 1.6}, "emptiest_Rh_site_before_it_was_emptied": {"height_A": 2.24, "neighbours_A": {"Rh": [2.57, 2.6, 2.62, 2.64, 2.64, 2.67, 2.67, 2.67, 2.67, 2.69, 2.69]}, "next_atom_beyond_those_A": 3.67, "Voronoi_volume_A3": 13.7}, "nearest_atom_to_that_site_now_A": 2.44, "Ta_to_that_A": 2.51, "over_the_lowest_form_eV": {"r²SCAN": 0.58}}, {"form": "H", "Ta": {"height_A": 2.14, "neighbours_A": {"Rh": [2.54, 2.6, 2.61, 2.62, 2.68, 2.69, 2.69, 2.69, 2.74, 2.74]}, "next_atom_beyond_those_A": 3.64, "Voronoi_volume_A3": 15.2, "from_the_nearest_Rh_site_A": 0.15, "Bader_charge_e": 1.6}, "emptiest_Rh_site_before_it_was_emptied": {"height_A": 0.66, "neighbours_A": {"Rh": [2.57, 2.58, 2.58, 2.6, 2.63, 2.63, 2.69, 2.69, 2.71, 2.71, 3.01]}, "next_atom_beyond_those_A": 3.61, "Voronoi_volume_A3": 13.9}, "nearest_atom_to_that_site_now_A": 2.45, "Ta_to_that_A": 2.45, "over_the_lowest_form_eV": {"r²SCAN": 0.61}}], "lowest_form_over_the_lowest_state_of_Ta_here_eV": {"r²SCAN": 1.29, "PBEsol": 1.49, "RPBE": 1.22}, "main_hops": [{"hop": 1, "between_forms": ["E", "E"], "atoms_that_move_A": [["Ta", 2.6]], "Ta_at_the_top": {"height_A": 0.91, "neighbours_A": {"Rh": [2.45, 2.45, 2.53, 2.64, 2.64, 2.65, 2.65]}, "next_atom_beyond_those_A": 3.39, "Voronoi_volume_A3": 16.7, "Bader_charge_e": 1.62}, "top_over_its_two_ends_eV": {"r²SCAN": [1.08, 1.08]}, "top_over_the_lowest_form_eV": {"r²SCAN": 1.55}}, {"hop": 2, "between_forms": ["D", "F"], "atoms_that_move_A": [["Rh", 2.46]], "Rh_at_the_top": {"height_A": 1.44, "neighbours_A": {"Rh": [2.33, 2.48, 2.48]}, "next_atom_beyond_those_A": 2.84, "Voronoi_volume_A3": 17.3, "Bader_charge_e": 0.09}, "top_over_its_two_ends_eV": {"r²SCAN": [1.43, 1.17]}, "top_over_the_lowest_form_eV": {"r²SCAN": 1.67}}, {"hop": 3, "between_forms": ["one that isn't listed", "one that isn't listed"], "atoms_that_move_A": [["Rh", 2.46]], "Rh_at_the_top": {"height_A": 1.43, "neighbours_A": {"Rh": [2.34, 2.49, 2.49]}, "next_atom_beyond_those_A": 2.83, "Voronoi_volume_A3": 17.1, "Bader_charge_e": -0.01}, "top_over_the_lowest_form_eV": {"r²SCAN": 1.83}}, {"hop": 4, "between_forms": ["G", "H"], "atoms_that_move_A": [["Ta", 2.36]], "Ta_at_the_top": {"height_A": 1.52, "neighbours_A": {"Rh": [2.35, 2.48, 2.49]}, "next_atom_beyond_those_A": 2.93, "Voronoi_volume_A3": 17.3, "Bader_charge_e": 1.62}, "top_over_its_two_ends_eV": {"r²SCAN": [1.27, 1.25]}, "top_over_the_lowest_form_eV": {"r²SCAN": 1.86}}], "lowest_route_along_[1-10]": {"hops_in_a_repeat": 11, "repeat_A": {"[1-10]": 2.69, "[22-1]": 0.0}, "highest_hop": 2, "migration_barrier_eV": {"r²SCAN": 1.67, "PBEsol": 1.82, "RPBE": 1.53}}, "lowest_route_along_[22-1]": {"hops_in_a_repeat": 42, "repeat_A": {"[1-10]": 2.69, "[22-1]": 11.4}, "highest_hop": 4, "migration_barrier_eV": {"r²SCAN": 1.86, "PBEsol": 1.95, "RPBE": 1.69}}}, {"defect": "Ta as an interstitial, or on a site beside an interstitial Rh atom", "searched": {"PET-MAD": {"starts": 168, "forms": 57, "paths": 1371}, "r²SCAN": {"forms": 14, "paths": 13, "further_tops_looked_at": 35}}, "forms": [{"form": "A", "Ta": {"height_A": 2.17, "neighbours_A": {"Rh": [2.49, 2.54, 2.71, 2.76, 2.84, 2.84, 2.85, 2.88, 2.89, 2.91, 2.93, 2.94, 3.01]}, "next_atom_beyond_those_A": 3.76, "Voronoi_volume_A3": 15.0, "from_the_nearest_Rh_site_A": 0.09, "Bader_charge_e": 1.62}, "Rh_atom_farthest_off_a_site": {"height_A": 0.97, "neighbours_A": {"Rh": [2.33, 2.34, 2.38, 2.46, 2.53, 2.68, 2.78, 2.91]}, "next_atom_beyond_those_A": 2.94, "Voronoi_volume_A3": 13.3, "from_the_nearest_Rh_site_A": 1.36}, "Ta_to_that_A": 4.41, "host_atoms_well_off_their_sites": 2, "over_the_lowest_form_eV": {"r²SCAN": 0.0}}, {"form": "B", "Ta": {"height_A": 2.53, "neighbours_A": {"Rh": [2.41, 2.47, 2.53, 2.58, 2.63, 2.78, 2.82, 2.87, 2.98]}, "next_atom_beyond_those_A": 3.11, "Voronoi_volume_A3": 14.7, "from_the_nearest_Rh_site_A": 0.52, "Bader_charge_e": 1.62}, "Rh_atom_farthest_off_a_site": {"height_A": 0.92, "neighbours_A": {"Rh": [2.33, 2.36, 2.5, 2.51, 2.7, 2.77, 2.79, 2.99, 3.01], "Ta": [2.41]}, "next_atom_beyond_those_A": 3.36, "Voronoi_volume_A3": 13.3, "from_the_nearest_Rh_site_A": 1.26}, "Ta_to_that_A": 2.41, "host_atoms_well_off_their_sites": 2, "over_the_lowest_form_eV": {"r²SCAN": 0.32}}, {"form": "C", "Ta": {"height_A": 0.73, "neighbours_A": {"Rh": [2.44, 2.47, 2.54, 2.63, 2.66, 2.69, 2.73, 2.73, 2.74, 2.89, 2.9]}, "next_atom_beyond_those_A": 3.54, "Voronoi_volume_A3": 13.7, "from_the_nearest_Rh_site_A": 0.6, "Bader_charge_e": 1.6}, "Rh_atom_farthest_off_a_site": {"height_A": 1.82, "neighbours_A": {"Rh": [2.34, 2.35], "Ta": [2.44]}, "next_atom_beyond_those_A": 2.72, "Voronoi_volume_A3": 14.5, "from_the_nearest_Rh_site_A": 1.23}, "Ta_to_that_A": 2.44, "host_atoms_well_off_their_sites": 2, "over_the_lowest_form_eV": {"r²SCAN": 0.4}}, {"form": "D", "Ta": {"height_A": 0.3, "neighbours_A": {"Rh": [2.42, 2.51, 2.51, 2.54, 2.55, 2.62, 2.65, 2.77, 2.8, 2.84]}, "next_atom_beyond_those_A": 3.15, "Voronoi_volume_A3": 13.3, "from_the_nearest_Rh_site_A": 0.82, "Bader_charge_e": 1.57}, "Rh_atom_farthest_off_a_site": {"height_A": 1.22, "neighbours_A": {"Rh": [2.32, 2.33, 2.54, 2.62, 2.62, 2.8], "Ta": [2.42]}, "next_atom_beyond_those_A": 2.94, "Voronoi_volume_A3": 13.8, "from_the_nearest_Rh_site_A": 1.56}, "Ta_to_that_A": 2.42, "host_atoms_well_off_their_sites": 1, "over_the_lowest_form_eV": {"r²SCAN": 0.86}}], "lowest_form_over_the_lowest_state_of_Ta_here_eV": {"r²SCAN": 2.92, "PBEsol": 3.31, "RPBE": 2.76}, "main_hops": [{"hop": 1, "between_forms": ["one that isn't listed", "A"], "atoms_that_move_A": [["Rh", 2.1], ["Rh", 1.89], ["Rh", 1.29], ["Rh", 1.2]], "Rh_at_the_top": {"height_A": 1.27, "neighbours_A": {"Rh": [2.39, 2.44, 2.45, 2.57, 2.58, 2.6, 2.63, 2.8, 2.84]}, "next_atom_beyond_those_A": 3.1, "Voronoi_volume_A3": 13.6, "Bader_charge_e": -0.0}, "top_over_the_lowest_form_eV": {"r²SCAN": 0.57}}, {"hop": 2, "between_forms": ["one that isn't listed", "one that isn't listed"], "atoms_that_move_A": [["Rh", 2.39], ["Rh", 2.23], ["Rh", 1.81], ["Rh", 1.69], ["Rh", 0.89], ["Rh", 0.86], ["Rh", 0.86]], "Rh_at_the_top": {"height_A": 2.05, "neighbours_A": {"Rh": [2.35, 2.4, 2.56, 2.63, 2.78, 2.79, 2.81, 2.89, 2.96]}, "next_atom_beyond_those_A": 2.98, "Voronoi_volume_A3": 14.7, "Bader_charge_e": 0.02}, "top": "A saddle that converged only to 0.24 eV/Å.", "top_over_the_lowest_form_eV": {"r²SCAN": 0.59}}, {"hop": 3, "between_forms": ["B", "B"], "atoms_that_move_A": [["Ta", 1.92], ["Rh", 1.65], ["Rh", 1.65], ["Rh", 0.97], ["Rh", 0.97]], "Ta_at_the_top": {"height_A": 2.39, "neighbours_A": {"Rh": [2.38, 2.38, 2.49, 2.66, 2.68, 2.76, 2.77, 2.97]}, "next_atom_beyond_those_A": 3.19, "Voronoi_volume_A3": 15.1, "Bader_charge_e": 1.6}, "top_over_its_two_ends_eV": {"r²SCAN": [0.28, 0.28]}, "top_over_the_lowest_form_eV": {"r²SCAN": 0.6}}, {"hop": 4, "between_forms": ["one that isn't listed", "A"], "atoms_that_move_A": [["Rh", 2.09], ["Rh", 1.85], ["Rh", 1.27], ["Rh", 1.2]], "Rh_at_the_top": {"height_A": 1.37, "neighbours_A": {"Rh": [2.32, 2.32, 2.34, 2.51, 2.58, 2.7, 2.82, 2.84, 2.88]}, "next_atom_beyond_those_A": 3.13, "Voronoi_volume_A3": 13.2, "Bader_charge_e": -0.0}, "top_over_the_lowest_form_eV": {"r²SCAN": 0.6}}, {"hop": 5, "between_forms": ["one that isn't listed", "B"], "atoms_that_move_A": [["Ta", 2.28], ["Rh", 2.01], ["Rh", 1.99], ["Rh", 1.3], ["Rh", 1.28]], "Ta_at_the_top": {"height_A": 1.66, "neighbours_A": {"Rh": [2.34, 2.37, 2.38, 2.61, 2.63, 2.74, 2.85, 2.85, 2.87]}, "next_atom_beyond_those_A": 3.04, "Voronoi_volume_A3": 13.7, "Bader_charge_e": 1.53}, "top_over_the_lowest_form_eV": {"r²SCAN": 1.14}}, {"hop": 6, "between_forms": ["one that isn't listed", "one that isn't listed"], "atoms_that_move_A": [["Rh", 2.48], ["Rh", 2.38], ["Rh", 2.01], ["Ta", 2.0], ["Rh", 1.49], ["Rh", 1.22], ["Rh", 0.98], ["Rh", 0.88]], "Ta_at_the_top": {"height_A": 0.64, "neighbours_A": {"Rh": [2.37, 2.43, 2.45, 2.5, 2.52, 2.72, 2.79, 2.79, 2.81, 2.83]}, "next_atom_beyond_those_A": 3.2, "Voronoi_volume_A3": 13.3, "Bader_charge_e": 1.55}, "top_over_the_lowest_form_eV": {"r²SCAN": 1.15}}, {"hop": 7, "between_forms": ["C", "D"], "atoms_that_move_A": [["Ta", 1.7], ["Rh", 1.51], ["Rh", 1.27], ["Rh", 1.26], ["Rh", 0.84]], "Ta_at_the_top": {"height_A": 0.54, "neighbours_A": {"Rh": [2.36, 2.38, 2.45, 2.46, 2.61, 2.63, 2.69, 2.79, 2.85]}, "next_atom_beyond_those_A": 2.98, "Voronoi_volume_A3": 13.2, "Bader_charge_e": 1.53}, "top_over_its_two_ends_eV": {"r²SCAN": [0.8, 0.35]}, "top_over_the_lowest_form_eV": {"r²SCAN": 1.2}}], "lowest_route_along_[1-10]": {"hops_in_a_repeat": 6, "repeat_A": {"[1-10]": 2.69, "[22-1]": 0.0}, "highest_hop": 4, "migration_barrier_eV": {"r²SCAN": 0.6, "PBEsol": 0.73, "RPBE": 0.58}}, "lowest_route_along_[22-1]": {"hops_in_a_repeat": 24, "repeat_A": {"[1-10]": 2.69, "[22-1]": 11.4}, "highest_hop": 7, "migration_barrier_eV": {"r²SCAN": 1.2, "PBEsol": 1.27, "RPBE": 1.07}}}], "result": {"in the perfect crystal": {"carried_in_r²SCAN_by": "Ta in place of Rh, with one Rh vacancy", "activation_energy_eV": {"r²SCAN": 3.71, "PBEsol": 4.05, "RPBE": 3.45}}, "along [1-10]": {"carried_in_r²SCAN_by": "Ta in place of Rh, with one Rh vacancy", "activation_energy_eV": {"r²SCAN": 2.96, "PBEsol": 3.31, "RPBE": 2.75}}, "along [22-1]": {"carried_in_r²SCAN_by": "Ta in place of Rh, with one Rh vacancy", "activation_energy_eV": {"r²SCAN": 3.15, "PBEsol": 3.44, "RPBE": 2.9}}, "segregation_energy_eV_negative_if_bound": {"r²SCAN": -0.41, "PBEsol": -0.48, "RPBE": -0.36}, "easiest_top_over_the_lowest_state_in_the_perfect_crystal_eV": {"r²SCAN": 2.55, "PBEsol": 2.82, "RPBE": 2.39}, "easiest_direction_less_the_perfect_crystal_eV": {"r²SCAN": -0.75, "PBEsol": -0.75, "RPBE": -0.7}, "agreement": "The methods agree on the sign. In r²SCAN, PBEsol and RPBE the activation energy is lower along the boundary. They span 0.05 eV, or 7% of the largest.", "with_the_segregation_energy_counted": {"about": "That difference plus the segregation energy is the change in the activation energy of the flux of Ta, while it's dilute and in equilibrium with the perfect crystal. A strongly bound one soon fills its sites, and then gains less.", "easiest_direction_less_the_perfect_crystal_eV": {"r²SCAN": -1.16, "PBEsol": -1.23, "RPBE": -1.06}, "agreement": "The methods agree on the sign. In r²SCAN, PBEsol and RPBE that flux has a lower activation energy along the boundary. They span 0.17 eV, or 14% of the largest."}, "log10_rates": {"about": "The common logarithm of (kT/h) exp(−E/kT), per second, with that activation energy as E. The prefactor is assumed, and entropies and correlation are left out, so it may be off by a few powers of ten.", "at_100_C": {"easiest direction": {"r²SCAN": -27.1, "PBEsol": -31.8, "RPBE": -24.3, "spread": 7.5}, "perfect crystal": {"r²SCAN": -37.2, "PBEsol": -41.8, "RPBE": -33.7, "spread": 8.1}}, "at_400_C": {"easiest direction": {"r²SCAN": -9.0, "PBEsol": -11.6, "RPBE": -7.4, "spread": 4.2}, "perfect crystal": {"r²SCAN": -14.6, "PBEsol": -17.2, "RPBE": -12.7, "spread": 4.5}}}}, "structures": {"of": "Ta in place of Rh, with one Rh vacancy, at the boundary, relaxed in r²SCAN", "cell_A": [[10.7498, 0.0, 0.0], [5.3749, 11.4019, 0.0], [0.0, 0.0, 24.5042]], "boundary_at_z_A": 12.25, "symbols": "Rh Rh Rh Rh Rh Rh Rh Rh Rh Rh Rh Rh Rh Rh Rh Rh Rh Rh Rh Rh Rh Rh Rh Rh Rh Rh Rh Rh Rh Rh Rh Rh Rh Rh Rh Rh Rh Rh Rh Rh Rh Rh Rh Rh Rh Rh Rh Rh Rh Rh Rh Rh Rh Rh Rh Rh Rh Rh Rh Rh Rh Rh Rh Rh Rh Rh Rh Rh Rh Rh Rh Rh Rh Rh Rh Rh Rh Rh Rh Rh Rh Rh Rh Rh Rh Rh Rh Rh Rh Rh Rh Rh Rh Rh Rh Rh Rh Rh Rh Rh Rh Rh Rh Rh Rh Rh Rh Rh Rh Rh Rh Rh Rh Rh Rh Rh Rh Rh Rh Rh Rh Rh Rh Rh Rh Rh Rh Rh Rh Rh Rh Rh Rh Rh Rh Rh Rh Rh Rh Rh Rh Rh Rh Rh Rh Rh Rh Rh Rh Rh Rh Rh Rh Rh Rh Rh Rh Rh Rh Rh Rh Rh Rh Rh Rh Rh Rh Rh Rh Rh Rh Rh Rh Rh Rh Rh Rh Rh Rh Rh Rh Rh Rh Rh Rh Rh Rh Rh Rh Rh Rh Rh Rh Rh Rh Rh Rh Rh Rh Rh Rh Rh Rh Rh Rh Rh Rh Rh Rh Rh Rh Rh Rh Rh Ta", "lowest_form_A": [[0.67, 2.84, 0.06], [0.67, 10.68, 0.66], [0.67, 6.33, 1.08], [2.02, 1.38, 1.73], [0.67, 7.08, 22.78], [2.02, 0.63, 23.42], [2.02, 4.98, 23.85], [2.02, 8.54, 24.44], [3.36, 2.84, 0.06], [3.36, 10.68, 0.66], [3.36, 6.33, 1.08], [4.7, 1.38, 1.73], [3.36, 7.08, 22.78], [4.7, 0.63, 23.42], [4.7, 4.98, 23.85], [4.7, 8.54, 24.44], [6.05, 2.84, 0.06], [6.05, 10.68, 0.66], [6.05, 6.33, 1.08], [7.39, 1.38, 1.73], [6.05, 7.08, 22.78], [7.39, 0.63, 23.42], [7.39, 4.98, 23.85], [7.39, 8.54, 24.44], [8.73, 2.84, 0.06], [8.73, 10.68, 0.66], [8.73, 6.33, 1.08], [10.08, 1.38, 1.73], [8.73, 7.08, 22.78], [10.08, 0.63, 23.42], [10.08, 4.98, 23.85], [10.08, 8.54, 24.44], [2.01, 4.12, 2.22], [0.67, 8.62, 2.24], [0.67, 11.06, 3.2], [2.01, 6.61, 3.38], [0.67, 2.26, 3.85], [2.01, 9.15, 4.44], [0.67, 4.72, 4.66], [2.02, 0.36, 5.34], [0.67, 7.21, 5.65], [2.01, 2.84, 6.12], [0.67, 9.86, 6.64], [1.99, 5.32, 6.96], [0.67, 0.98, 7.63], [2.0, 7.89, 7.83], [0.67, 3.48, 8.4], [2.01, 10.46, 8.9], [0.67, 8.38, 10.01], [2.02, 1.57, 10.04], [2.0, 4.34, 10.47], [0.67, 6.35, 11.47], [0.67, 2.89, 12.18], [2.01, 8.5, 12.34], [2.01, 0.74, 12.88], [2.0, 5.13, 13.33], [0.67, 10.06, 13.94], [0.67, 7.31, 14.49], [2.02, 2.81, 14.48], [2.02, 0.36, 15.43], [0.67, 4.8, 15.63], [2.02, 9.15, 16.09], [0.67, 2.25, 16.68], [2.01, 6.69, 16.91], [0.67, 11.03, 17.57], [2.02, 4.19, 17.88], [0.67, 8.56, 18.38], [2.01, 1.54, 18.87], [0.67, 6.09, 19.18], [2.02, 10.44, 19.85], [0.67, 3.47, 20.06], [2.01, 7.98, 20.66], [0.67, 0.93, 21.13], [2.02, 5.36, 21.31], [2.02, 2.93, 22.26], [0.67, 9.83, 22.28], [4.7, 4.12, 2.25], [3.36, 8.62, 2.24], [3.36, 11.06, 3.2], [4.7, 6.62, 3.38], [3.36, 2.25, 3.85], [4.7, 9.16, 4.44], [3.36, 4.72, 4.65], [4.7, 0.36, 5.34], [3.35, 7.21, 5.63], [4.7, 2.84, 6.13], [3.36, 9.85, 6.62], [4.7, 5.31, 6.91], [3.36, 0.97, 7.62], [4.7, 7.93, 7.8], [3.34, 3.45, 8.38], [4.69, 10.46, 8.88], [3.36, 6.02, 9.03], [3.34, 8.45, 10.01], [4.7, 1.55, 10.06], [4.7, 4.3, 10.5], [3.36, 10.73, 11.18], [3.36, 6.38, 11.55], [3.34, 2.89, 12.18], [4.7, 8.52, 12.32], [4.66, 0.74, 12.89], [4.7, 5.1, 13.34], [3.36, 10.04, 13.96], [3.36, 7.3, 14.53], [4.7, 2.81, 14.49], [4.7, 0.36, 15.44], [3.36, 4.8, 15.63], [4.7, 9.16, 16.08], [3.36, 2.25, 16.69], [4.7, 6.69, 16.91], [3.36, 11.04, 17.57], [4.7, 4.19, 17.88], [3.36, 8.56, 18.38], [4.7, 1.53, 18.87], [3.36, 6.09, 19.18], [4.7, 10.44, 19.84], [3.36, 3.47, 20.06], [4.7, 7.98, 20.66], [3.36, 0.92, 21.13], [4.7, 5.37, 21.31], [4.7, 2.93, 22.26], [3.36, 9.83, 22.28], [7.39, 4.12, 2.25], [6.05, 8.62, 2.25], [6.05, 11.06, 3.2], [7.39, 6.62, 3.38], [6.05, 2.26, 3.85], [7.39, 9.16, 4.44], [6.05, 4.72, 4.65], [7.39, 0.36, 5.34], [6.05, 7.22, 5.63], [7.39, 2.84, 6.13], [6.05, 9.88, 6.64], [7.39, 5.31, 6.91], [6.05, 0.95, 7.61], [7.39, 7.93, 7.8], [6.05, 3.41, 8.41], [7.4, 10.46, 8.88], [6.05, 6.03, 9.04], [6.05, 8.46, 10.01], [7.39, 1.55, 10.06], [7.39, 4.3, 10.5], [6.05, 10.75, 11.18], [6.05, 6.4, 11.58], [6.04, 2.86, 12.19], [7.39, 8.52, 12.32], [7.43, 0.74, 12.89], [7.4, 5.1, 13.34], [6.05, 10.04, 13.95], [6.05, 7.3, 14.48], [7.39, 2.81, 14.49], [7.39, 0.36, 15.44], [6.05, 4.81, 15.63], [7.39, 9.16, 16.08], [6.05, 2.25, 16.69], [7.39, 6.69, 16.91], [6.05, 11.04, 17.57], [7.39, 4.19, 17.88], [6.05, 8.57, 18.37], [7.39, 1.53, 18.87], [6.05, 6.09, 19.18], [7.39, 10.44, 19.84], [6.05, 3.47, 20.06], [7.39, 7.98, 20.66], [6.05, 0.93, 21.13], [7.39, 5.37, 21.31], [7.39, 2.93, 22.26], [6.05, 9.82, 22.28], [10.08, 4.12, 2.22], [8.73, 8.62, 2.24], [8.74, 11.06, 3.2], [10.08, 6.61, 3.38], [8.74, 2.25, 3.85], [10.08, 9.15, 4.44], [8.74, 4.72, 4.65], [10.07, 0.36, 5.34], [8.74, 7.21, 5.63], [10.08, 2.84, 6.13], [8.73, 9.85, 6.62], [10.11, 5.32, 6.96], [8.73, 0.97, 7.61], [10.1, 7.89, 7.83], [8.75, 3.45, 8.38], [10.09, 10.46, 8.9], [8.73, 6.02, 9.03], [8.75, 8.45, 10.01], [10.07, 1.57, 10.04], [10.09, 4.34, 10.47], [8.73, 10.73, 11.18], [8.74, 6.38, 11.55], [8.75, 2.89, 12.18], [10.09, 8.5, 12.34], [10.09, 0.74, 12.88], [10.09, 5.12, 13.33], [8.74, 10.04, 13.96], [8.73, 7.3, 14.53], [10.08, 2.81, 14.48], [10.08, 0.36, 15.43], [8.73, 4.8, 15.63], [10.08, 9.15, 16.09], [8.74, 2.25, 16.69], [10.08, 6.69, 16.91], [8.73, 11.04, 17.57], [10.08, 4.19, 17.88], [8.73, 8.56, 18.38], [10.08, 1.53, 18.87], [8.73, 6.09, 19.18], [10.08, 10.44, 19.85], [8.73, 3.47, 20.06], [10.08, 7.98, 20.66], [8.73, 0.92, 21.13], [10.08, 5.36, 21.31], [10.08, 2.93, 22.26], [8.73, 9.83, 22.28], [0.67, 10.72, 11.2]], "top_of_the_easiest_route_A": [[0.67, 2.84, 0.06], [0.67, 10.68, 0.66], [0.67, 6.33, 1.08], [2.02, 1.38, 1.73], [0.67, 7.08, 22.78], [2.02, 0.63, 23.42], [2.02, 4.98, 23.85], [2.02, 8.54, 24.44], [3.36, 2.84, 0.06], [3.36, 10.68, 0.66], [3.36, 6.33, 1.08], [4.7, 1.38, 1.73], [3.36, 7.08, 22.78], [4.7, 0.63, 23.42], [4.7, 4.98, 23.85], [4.7, 8.54, 24.44], [6.05, 2.84, 0.06], [6.05, 10.68, 0.66], [6.05, 6.33, 1.08], [7.39, 1.38, 1.73], [6.05, 7.08, 22.78], [7.39, 0.63, 23.42], [7.39, 4.98, 23.85], [7.39, 8.54, 24.44], [8.73, 2.84, 0.06], [8.73, 10.68, 0.66], [8.73, 6.33, 1.08], [10.08, 1.38, 1.73], [8.73, 7.08, 22.78], [10.08, 0.63, 23.42], [10.08, 4.98, 23.85], [10.08, 8.54, 24.44], [2.01, 4.12, 2.22], [0.67, 8.62, 2.24], [0.67, 11.06, 3.2], [2.02, 6.62, 3.39], [0.67, 2.26, 3.85], [2.02, 9.16, 4.44], [0.67, 4.72, 4.64], [2.01, 0.37, 5.34], [0.67, 7.22, 5.64], [2.01, 2.84, 6.14], [0.67, 9.86, 6.63], [2.02, 5.3, 6.91], [0.67, 0.97, 7.62], [2.02, 7.94, 7.82], [0.67, 3.44, 8.44], [2.03, 10.48, 8.88], [0.67, 6.06, 9.04], [0.67, 8.47, 10.01], [2.0, 1.57, 10.03], [2.04, 4.35, 10.56], [0.67, 10.78, 11.16], [0.67, 2.84, 12.17], [2.02, 8.59, 12.31], [1.99, 0.69, 12.87], [2.06, 5.05, 13.3], [0.67, 10.04, 13.99], [0.67, 7.27, 14.44], [2.01, 2.76, 14.47], [2.02, 0.35, 15.45], [0.67, 4.78, 15.6], [2.01, 9.15, 16.1], [0.67, 2.25, 16.69], [2.01, 6.68, 16.89], [0.67, 11.04, 17.58], [2.02, 4.2, 17.86], [0.67, 8.56, 18.38], [2.02, 1.53, 18.87], [0.67, 6.09, 19.18], [2.02, 10.43, 19.85], [0.67, 3.47, 20.05], [2.01, 7.98, 20.66], [0.67, 0.93, 21.13], [2.01, 5.37, 21.31], [2.02, 2.93, 22.26], [0.67, 9.83, 22.28], [4.7, 4.12, 2.23], [3.36, 8.62, 2.24], [3.36, 11.06, 3.2], [4.7, 6.62, 3.37], [3.36, 2.25, 3.85], [4.7, 9.16, 4.44], [3.35, 4.71, 4.63], [4.7, 0.36, 5.33], [3.37, 7.22, 5.64], [4.7, 2.82, 6.13], [3.37, 9.87, 6.64], [4.68, 5.29, 6.87], [3.35, 0.97, 7.61], [4.73, 7.94, 7.85], [3.36, 3.44, 8.41], [4.73, 10.44, 8.9], [3.36, 6.04, 9.04], [3.43, 8.47, 10.03], [4.7, 1.57, 10.03], [4.73, 4.37, 10.55], [3.36, 10.78, 11.15], [3.44, 6.44, 11.59], [3.37, 2.85, 12.18], [4.67, 8.57, 12.41], [4.7, 0.72, 12.91], [3.34, 10.06, 14.02], [3.36, 7.3, 14.49], [4.7, 2.81, 14.47], [4.71, 0.37, 15.45], [3.36, 4.79, 15.62], [4.7, 9.15, 16.11], [3.36, 2.26, 16.69], [4.7, 6.69, 16.9], [3.36, 11.04, 17.58], [4.7, 4.19, 17.88], [3.36, 8.56, 18.38], [4.7, 1.54, 18.88], [3.36, 6.09, 19.18], [4.7, 10.43, 19.85], [3.36, 3.47, 20.06], [4.7, 7.98, 20.66], [3.36, 0.93, 21.13], [4.7, 5.37, 21.31], [4.7, 2.93, 22.26], [3.36, 9.83, 22.28], [7.39, 4.12, 2.23], [6.05, 8.62, 2.24], [6.05, 11.06, 3.2], [7.39, 6.62, 3.37], [6.05, 2.25, 3.85], [7.39, 9.16, 4.44], [6.05, 4.71, 4.63], [7.39, 0.36, 5.33], [6.05, 7.22, 5.64], [7.4, 2.82, 6.13], [6.05, 9.86, 6.64], [7.41, 5.29, 6.87], [6.05, 0.96, 7.6], [7.36, 7.94, 7.85], [6.05, 3.4, 8.43], [7.36, 10.44, 8.9], [6.05, 5.92, 8.91], [6.05, 7.26, 10.81], [7.4, 1.57, 10.03], [7.37, 4.37, 10.55], [6.05, 10.54, 11.18], [4.76, 5.14, 13.3], [6.05, 2.86, 12.18], [7.42, 8.57, 12.4], [7.39, 0.72, 12.91], [7.34, 5.14, 13.3], [6.05, 10.04, 14.0], [6.05, 7.29, 14.5], [7.39, 2.81, 14.47], [7.38, 0.37, 15.45], [6.05, 4.81, 15.61], [7.39, 9.15, 16.11], [6.05, 2.26, 16.69], [7.4, 6.69, 16.9], [6.05, 11.03, 17.58], [7.39, 4.19, 17.88], [6.05, 8.56, 18.38], [7.39, 1.54, 18.88], [6.05, 6.09, 19.18], [7.39, 10.43, 19.85], [6.05, 3.47, 20.06], [7.39, 7.98, 20.66], [6.05, 0.93, 21.13], [7.39, 5.37, 21.31], [7.39, 2.93, 22.26], [6.04, 9.83, 22.28], [10.08, 4.12, 2.22], [8.73, 8.62, 2.24], [8.73, 11.06, 3.2], [10.07, 6.63, 3.39], [8.74, 2.25, 3.85], [10.07, 9.16, 4.45], [8.74, 4.71, 4.63], [10.08, 0.37, 5.34], [8.72, 7.22, 5.64], [10.08, 2.84, 6.14], [8.72, 9.87, 6.64], [10.07, 5.3, 6.91], [8.74, 0.97, 7.61], [10.07, 7.94, 7.82], [8.74, 3.44, 8.41], [10.06, 10.48, 8.88], [8.73, 6.04, 9.04], [8.67, 8.47, 10.03], [10.09, 1.57, 10.03], [10.06, 4.35, 10.56], [8.73, 10.78, 11.15], [8.65, 6.44, 11.59], [8.73, 2.85, 12.18], [10.07, 8.59, 12.31], [10.1, 0.69, 12.87], [10.03, 5.06, 13.3], [8.75, 10.06, 14.02], [8.73, 7.3, 14.49], [10.09, 2.76, 14.47], [10.07, 0.36, 15.45], [8.73, 4.79, 15.62], [10.08, 9.15, 16.1], [8.73, 2.26, 16.69], [10.08, 6.68, 16.89], [8.74, 11.04, 17.58], [10.08, 4.2, 17.86], [8.74, 8.56, 18.38], [10.08, 1.53, 18.87], [8.74, 6.09, 19.18], [10.08, 10.43, 19.85], [8.74, 3.47, 20.06], [10.08, 7.98, 20.66], [8.73, 0.93, 21.13], [10.08, 5.37, 21.31], [10.08, 2.93, 22.26], [8.73, 9.83, 22.28], [0.67, 6.43, 11.63]]}, "run_times": ["search for forms and paths on the learned potential PET-MAD, 33 runs (107 to 217 atoms): 2 to 3,156 s each on 8 vCPUs (AMD EPYC, AMD EPYC 9755, Intel Xeon).", "search for forms and paths on the learned potential PET-MAD, 4 runs (215 to 217 atoms): 36 to 12,996 s each on 16 vCPUs (AMD EPYC, AMD EPYC 9755, Intel Xeon).", "force constants on the learned potential PET-MAD, from which DFT's optimiser starts, 33 runs (215 to 217 atoms): 60 to 422 s each on 8 vCPUs (AMD EPYC, AMD EPYC 9755, Intel Xeon).", "r²SCAN relaxations of forms, paths and saddles in the DFT code, 42 runs (215 to 217 atoms): 15 to 448 s each on one H100.", "r²SCAN single point, with a search for lower electronic states, in the DFT code, 31 runs (107 to 217 atoms): 33 to 105 s each on one H100.", "PBEsol stresses of the perfect crystal, for its lattice, in the DFT code (1 atoms): 6 s on 16 vCPUs (AMD EPYC).", "PBEsol single point, with a search for lower electronic states, in the DFT code, 11 runs (215 to 217 atoms): 36 to 49 s each on one H100.", "RPBE stresses of the perfect crystal, for its lattice, in the DFT code (1 atoms): 5 s on 16 vCPUs (AMD EPYC).", "RPBE single point, with a search for lower electronic states, in the DFT code, 11 runs (215 to 217 atoms): 39 to 48 s each on one H100.", "r²SCAN single point, with a search for lower electronic states, in the DFT code, 2 runs (108 to 216 atoms): 39 to 89 s each on one H200.", "PBEsol single point, with a search for lower electronic states, in the DFT code (216 atoms): 39 s on one H200.", "RPBE single point, with a search for lower electronic states, in the DFT code (216 atoms): 42 s on one H200.", "r²SCAN relaxations of forms, paths and saddles in the DFT code, 8 runs (107 to 108 atoms): 324 to 1,545 s each on 8 vCPUs (AMD EPYC 9755, Intel Xeon, Intel Xeon Platinum 8259CL).", "PBEsol single point, with a search for lower electronic states, in the DFT code, 4 runs (107 to 108 atoms): 139 to 606 s each on 8 vCPUs (AMD EPYC, AMD EPYC 9755).", "RPBE single point, with a search for lower electronic states, in the DFT code, 4 runs (107 to 108 atoms): 259 to 507 s each on 8 vCPUs (AMD EPYC, AMD EPYC 9755)."]}